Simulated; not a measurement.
{"formula": "TiNiSn", "space_group": "F-43m", "property": "relaxed structure and ground state", "method": {"name": "r²SCAN0", "program": "dft", "in_general": "The crystal is relaxed with density functional theory in a plane-wave PAW code, using r²SCAN0, a hybrid of r²SCAN with a quarter of exact exchange, with spin. DFT starts from a learned potential's guess (PET-MAD or PET-OMat) where that lies near the starting structure, and from the starting structure too where the guess goes far. A few collinear magnetic orders are tried wherever a moment survives, and the relaxation keeps the starting symmetry unless such an order lowers it. All this is at 0 K, for perfectly ordered crystals, without zero-point energy, spin–orbit coupling, a Hubbard U or long-range dispersion forces. Here r²SCAN relaxes each crystal first and searches its magnetic orders. r²SCAN0 then relaxes it again on a coarser k-mesh, and its energy is corrected to the usual mesh by the change that r²SCAN shows between the two. In HSE06, where we tested it, that leaves an error of about 2 meV per atom in an insulator, and up to 20 in a metal. Where both functionals give a crystal no moments and a gap of over 0.15 eV, and r²SCAN shows that the coarser mesh displaces its structure, that is corrected in the same way.", "caveats": ["Elemental Ni's magnetic order and energy are in doubt, since its d orbitals have several states. In our tests in HSE06, a ferromagnet of lower symmetry lay 0.05 eV per atom below the cubic one that was compared."]}, "notes": ["Elemental Ni's magnetic order and energy are in doubt, since its d orbitals have several states. In our tests in HSE06, a ferromagnet of lower symmetry lay 0.05 eV per atom below the cubic one that was compared."], "values": {"volume_Å3_per_atom": 16.76, "density_g_per_cm3": 7.44, "formation_energy_eV_per_atom": -0.554, "band_gap_eV": 1.33, "least_direct_gap_eV": 2.43, "magnetic_order": "none"}, "structure": {"cell": {"a": 5.859}, "sites": [["Ti", "4a", 0, 0, 0], ["Ni", "4c", 0.25, 0.25, 0.25], ["Sn", "4b", 0.5, 0.5, 0.5]], "relaxed_in": "r²SCAN0", "starting_structure": "a calculated one from the Materials Project", "before_relaxation": {"space_group": "F-43m", "cell": {"a": 5.907}, "sites": [["Ti", "4a", 0, 0, 0], ["Ni", "4c", 0.25, 0.25, 0.25], ["Sn", "4b", 0.5, 0.5, 0.5]]}}, "notes_on_the_results": {"notes": ["Relaxed TiNiSn: space group F-43m, 3 atoms in the primitive cell, 16.76 Å³ per atom, 7.44 g/cm³", "Neighbours: Ti has 4 Ni at 2.54 Å and 6 Sn at 2.93 Å. Ni has 4 Ti at 2.54 Å and 4 Sn at 2.54 Å. Sn has 4 Ni at 2.54 Å and 6 Ti at 2.93 Å.", "Formation energy: −0.554 eV per atom, from ω-Ti (space group P6/mmm, ferrimagnetic in the lowest state that our search found in r²SCAN0, unlike the real metal; r²SCAN0 puts this form 99 meV per atom lower than hcp Ti), fcc Ni (space group Fm-3m, antiferromagnetic in the lowest state that our search found in r²SCAN0, unlike the real metal) and grey Sn (space group Fd-3m).", "Magnetism: no moments. No lower state with moments came from a search in r²SCAN, or from a start with high spins in r²SCAN0.", "r²SCAN had relaxed the crystal to 17.16 Å³ per atom.", "Band gap (r²SCAN0): 1.33 eV, indirect, from Γ to X. The least direct gap is 2.43 eV, at a point near k = (0.26, 0.17, 0). On this structure r²SCAN's gap is 0.56 eV, and its least direct gap is 1.41 eV. Here k is in the reciprocal axes of the conventional cell."]}, "run_times": {"this_calculation": ["r²SCAN single point, 5 runs (3 atoms): from 2 s (6×6×6 k-mesh) to 13 s (6×6×6 k-mesh, spin-polarised) on 4 vCPUs, summing to 26 s.", "r²SCAN relaxation (3 atoms, 7×7×7 k-mesh, 4 steps): 12 s on 4 vCPUs (Intel Xeon).", "r²SCAN0 single point, 4 runs (3 atoms): from 8 s (6×6×6 k-mesh) to 44 s (6×6×6 k-mesh, spin-polarised) on 16 vCPUs (AMD EPYC), summing to 94 s.", "r²SCAN0 relaxation (3 atoms, 6×6×6 k-mesh, 4 steps): 48 s on 16 vCPUs (AMD EPYC).", "r²SCAN single point with band energies, 3 runs (3 atoms, 432 k-points): from 2 s (bands at 28 k-points) to 4 s (bands at 96 k-points) on 4 vCPUs, summing to 9 s.", "r²SCAN0 single point with band energies (3 atoms, 7×7×7 k-mesh, bands at 4 k-points): 21 s on 16 vCPUs (AMD EPYC).", "Together these used 47 vCPU-minutes."]}}